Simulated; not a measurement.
{"formula": "Ca6MgGa5", "space_group": "Cmmm", "property": "plasma frequency and Fermi velocity", "method": {"name": "r²SCAN", "program": "The DFT code and BoltzTraP2 26.3.1", "known_error": "In our tests on 28 metals, its plasma frequencies missed the measured ones by 13% in the median and were mostly too high, most of all in the magnets Fe and FeSn, at 1.7 and 2.6 times the measured."}, "notes": ["BoltzTraP2 interpolated the bands from 10850 irreducible k-points. The sums over the Fermi surface are at 300 K, without spin–orbit coupling. The plasma frequency is Drude's, unscreened. All electrons are taken to have one mean free path λ, which isn't calculated. Correlations that make electrons heavier are left out."], "values": {"plasma_frequency_eV": 4.7, "rms_fermi_velocity_1e5_m_per_s": 6.66, "resistivity_times_mean_free_path_1e-16_ohm_m2": 15.8, "lowest_plasma_frequency_eV": 3.81, "highest_plasma_frequency_eV": 5.12, "resistivity_times_mean_free_path_along_best_axis_1e-16_ohm_m2": 13.2, "resistivity_times_mean_free_path_along_worst_axis_1e-16_ohm_m2": 22.9}, "structure": {"cell": {"a": 5.213, "b": 15.724, "c": 7.349}, "sites": [["Ca", "4k", 0, 0, 0.2634], ["Ca", "8n", 0, 0.3277, 0.2518], ["Mg", "2b", 0.5, 0, 0], ["Ga", "2c", 0.5, 0, 0.5], ["Ga", "4i", 0, 0.1541, 0], ["Ga", "4j", 0, 0.1649, 0.5]], "relaxed_in": "r²SCAN", "starting_structure": "a calculated one from the Alexandria database"}, "ground_state": {"method": "r²SCAN", "program": "dft", "energy_above_hull_meV_per_atom": 58, "magnetic_order": "none"}, "notes_on_the_results": {"notes": ["The plasma frequency is 5.12 eV along a, 5.04 along b and 3.81 along c, with a root mean square of 4.70. On their own k-mesh, these sums have 0.48 states per eV and atom at the Fermi level.", "The resistivity times λ is 13.2 × 10⁻¹⁶ Ω m² along a, 14.2 along b and 22.9 along c, with a harmonic mean of 15.8.", "The remaining notes are on the crystal's structure and ground state.", "The crystal's relaxation began in space group P2/m with 12 atoms in the primitive cell, and ended within 0.03 Å of the higher symmetry of space group Cmmm."]}, "run_times": {"this_property": ["r²SCAN single point with band energies, 16 runs (12 atoms, 144 k-points): from 12 s (bands at 84 k-points) to 1.8 min (bands at 2,170 k-points) on 16 vCPUs (AMD EPYC), summing to 13 min.", "BoltzTraP2, band interpolation and Boltzmann transport, 4 runs (12 atoms, 8 bands): from 5 s (84 irreducible k-points) to 14 s (1,418 irreducible k-points) on 4 vCPUs (Intel Xeon), summing to 36 s.", "BoltzTraP2, band interpolation and Boltzmann transport, 2 runs (12 atoms, 8 bands): 52 s (3,906 irreducible k-points) and 5.6 min (10,850 irreducible k-points) on 32 vCPUs.", "Together these used 7.0 vCPU-hours."]}}